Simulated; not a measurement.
{"formula": "KMnP4O12", "space_group": "C2/m", "property": "orbital make-up of the electronic states", "method": {"name": "r²SCAN+U (U = 1.7 eV on Mn), with Löwdin's projections of the states", "program": "our DFT code", "known_error": "In our tests on eleven compounds of Cr to Ni, VASP's U, which acts on other orbitals than our DFT code's, gave the d states 1 to 9 points more of the valence edge, in one made the lowest empty state another band's, and moved the d states' centre up by up to 0.4 eV and the anion's p down by up to 0.6 in the five where those were compared, while another choice of orbitals often changes a share by 10 to 60% of itself."}, "notes": ["Our DFT code projects the states on free atoms' orbitals, made orthogonal by Löwdin's method, and our own script averages over energy, so counts and shares are approximate.", "A shell's centre is the mean energy of the middle 80% of its filled states, over all its element's atoms, and its marks are the means around their 10% and 90% points. Its count includes its share of the bonds, so a formally empty shell has one too.", "Energies are from the valence-band top, and states are counted down to −12 eV, or −17 for K 3p. A shell may have gaps between its marks, so its centre is a mean and needn't be a level. Weight in a distant band can pull a mark far out, and the centre too.", "The U lowers the filled states of the shell that it acts on and raises the empty ones, so these figures depend on its size.", "The shares of the highest filled and the lowest empty state are means over any states that are degenerate with them. Those within 0.3 eV can differ, since a flatter band nearby can outweigh that state.", "The rest of the states lies in shells that aren't named, such as most elements' outer s, or in no orbital, as between the atoms. Most metals' empty p shells aren't projected on, so their neighbours' counts and shares take in part of that weight.", "The remaining notes are on the crystal's structure and ground state.", "In our tests on oxides, the gap in r²SCAN with a U missed measured ones by 0.5 eV on average, and was about as often too wide as too narrow.", "r²SCAN+U can choose the wrong magnetic order, or give one to a crystal that really has none."], "caution": "Some of these results are doubtful; see the notes after them.", "values": {"filled_shells": {"K 3p": {"electrons_per_atom": 6.0, "centre_eV": -10.67, "lower_mark_eV": -10.8, "upper_mark_eV": -10.6}, "Mn 3d": {"electrons_per_atom": 4.8, "centre_eV": -3.42, "lower_mark_eV": -6.2, "upper_mark_eV": -0.7}, "P 3p": {"electrons_per_atom": 1.1, "centre_eV": -6.09, "lower_mark_eV": -10.2, "upper_mark_eV": -2.2}, "O 2p": {"electrons_per_atom": 5.0, "centre_eV": -3.48, "lower_mark_eV": -7.6, "upper_mark_eV": -1.0}}, "shares_within_0.3_eV_of_the_valence_band_top_percent": {"O 2p": 53, "Mn 3d": 41, "P 3p": 2, "the rest": 5}, "shares_within_0.3_eV_of_the_conduction_band_bottom_percent": {"Mn 3d": 58, "O 2p": 31, "P 3p": 2, "the rest": 9}, "shares_of_the_highest_filled_state_percent": {"O 2p": 54, "Mn 3d": 40, "P 3p": 1, "the rest": 5}, "shares_of_the_lowest_empty_state_percent": {"Mn 3d": 59, "O 2p": 29, "P 3p": 2, "the rest": 9}}, "structure": {"cell": {"a": 16.598, "b": 12.298, "c": 5.267, "beta": 101.58}, "sites": [["K", "4i", 0.0964, 0, 0.7293], ["Mn", "4e", 0.25, 0.25, 0], ["P", "8j", 0.0763, 0.2211, 0.1735], ["P", "8j", 0.1875, 0.3807, 0.4854], ["O", "4g", 0, 0.2843, 0], ["O", "4i", 0.3481, 0, 0.5778], ["O", "8j", 0.0499, 0.1224, 0.2896], ["O", "8j", 0.106, 0.3132, 0.3858], ["O", "8j", 0.14, 0.2075, 0.0058], ["O", "8j", 0.2093, 0.3714, 0.7757], ["O", "8j", 0.2476, 0.1447, 0.6639]], "relaxed_in": "r²SCAN+U (U = 1.7 eV on Mn)", "starting_structure": "a calculated one from the Materials Cloud three-dimensional crystals database, as copied in the data set Massive Atomic Diversity"}, "ground_state": {"method": "r²SCAN+U", "program": "our DFT code", "energy_above_hull_meV_per_atom": 0, "magnetic_order": "antiferromagnetic"}, "notes_on_the_results": {"notes": ["What a shell has below the lowest energy that is counted, as in the 2s bands of N, O and F, is left out, so its count can be short. That limit may run through a band here, so the marks and centres of P 3p may depend on it.", "The highest energy at which K 3p holds most of the states is −10.54 eV, and the next band begins 0.15 eV above that.", "The remaining notes are on the crystal's structure and ground state.", "The electrons with a U may settle in several states, and this is the lowest that a search found in this cell."]}, "run_times": {"this_property": ["Our DFT code, r²SCAN+U single point with density of states (72 atoms, 3×3×3 k-mesh, 6×6×6 k-mesh for the density of states, spin-polarised): 9.2 min on 16 vCPUs (AMD EPYC)."]}}